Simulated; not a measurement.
{"formula": "LiMn(SO4)F", "space_group": "P-1", "property": "magnetic ordering temperature, exchange couplings and magnons", "method": {"name": "r²SCAN+U (U = 1.7 eV on Mn) fit to collinear orders' energies, with a classical Monte Carlo", "program": "The DFT code and UppASD 6.0.2", "known_error": "On oxides and fluorides with a U it was mostly too low, and came within a quarter of the measured ordering temperature for 7 of 9 in our first test but only 1 of 11 in a second, where it gave 0.1 to 2 times the measured one, and it was far too high for a ferromagnetic iodide."}, "notes": ["The couplings are from the energies of collinear orders, with the relaxed crystal held. 22 runs were made, in cells of up to 32 atoms. The k-meshes have 24 to 48 points.", "The magnons are from linear spin-wave theory without anisotropy.", "The Curie–Weiss temperature is much rougher than an ordering temperature, and can have the wrong sign where couplings compete.", "A coupling's neighbours are the number of such pairs that an atom of its first site has, on average.", "With the same couplings, quantum spins S would have mean-field and Curie–Weiss temperatures (S + 1)/S times as large as these classical ones.", "With a U the couplings and magnons may still be too strong. Classical spins order too low, which can hide that in the temperature.", "An element's sites are numbered as they come in the structure.", "The remaining notes are on the crystal's structure and ground state.", "In our tests on oxides of divalent Mn or Ni, the gap in r²SCAN with a U was mostly too narrow, by up to 1.8 eV.", "r²SCAN+U can choose the wrong magnetic order, or give one to a crystal that really has none."], "caution": "Some of these results are doubtful; see the notes after them.", "values": {"neel_temperature_K": 18, "mean_field_temperature_K": 35, "curie_weiss_temperature_K": -35, "model_keeps_the_order": true, "magnon_bandwidth_meV": 3.9, "fastest_magnon_speed_km_per_s": 1.8, "slowest_magnon_speed_km_per_s": 0.59, "mean_spins_with_what_they_induce_μB": {"Mn1": 5.0, "Mn2": 5.0}, "chief_couplings": [{"pair": "Mn1–Mn2", "distance_Å": 3.71, "neighbours": 2, "spins": "opposed", "J_meV": -3.63}, {"pair": "Mn1–Mn2", "distance_Å": 5.33, "neighbours": 2, "spins": "parallel", "J_meV": -0.05}, {"pair": "Mn1–Mn2", "distance_Å": 5.79, "neighbours": 2, "spins": "parallel", "J_meV": 0.01}, {"pair": "Mn1–Mn2", "distance_Å": 6.34, "neighbours": 2, "spins": "opposed", "J_meV": -0.3}, {"pair": "Mn1–Mn1", "distance_Å": 5.19, "neighbours": 2, "spins": "opposed", "J_meV": -0.2}, {"pair": "Mn1–Mn1", "distance_Å": 5.61, "neighbours": 2, "spins": "opposed", "J_meV": -0.01}, {"pair": "Mn1–Mn1", "distance_Å": 7.11, "neighbours": 2, "spins": "parallel", "J_meV": -0.01}, {"pair": "Mn2–Mn2", "distance_Å": 5.19, "neighbours": 2, "spins": "opposed", "J_meV": 0.01}, {"pair": "Mn2–Mn2", "distance_Å": 5.61, "neighbours": 2, "spins": "opposed", "J_meV": -1.0}, {"pair": "Mn2–Mn2", "distance_Å": 7.42, "neighbours": 2, "spins": "parallel", "J_meV": -0.01}]}, "structure": {"cell": {"a": 5.193, "b": 5.613, "c": 7.421, "alpha": 106.43, "beta": 108.64, "gamma": 97.8}, "sites": [["Li", "2i", 0.2727, 0.638, 0.3067], ["Mn", "1a", 0, 0, 0], ["Mn", "1b", 0, 0, 0.5], ["S", "2i", 0.3239, 0.6368, 0.7489], ["O", "2i", 0.0888, 0.6423, 0.8216], ["O", "2i", 0.2828, 0.7656, 0.5959], ["O", "2i", 0.3297, 0.3675, 0.6509], ["O", "2i", 0.4068, 0.2378, 0.0806], ["F", "2i", 0.1327, 0.9059, 0.2599]], "relaxed_in": "r²SCAN+U (U = 1.7 eV on Mn)", "starting_structure": "a calculated one from the Materials Project"}, "ground_state": {"method": "r²SCAN+U", "program": "dft", "energy_above_hull_meV_per_atom": 9, "magnetic_order": "antiferromagnetic"}, "notes_on_the_results": {"notes": ["They are fitted to E = −Σ J e·e over pairs of unit vectors, so a positive J favours parallel spins. There are 12 couplings, out to 7.4 Å, which take in those of longer bonds. Of the couplings, 2 are too small to tell from none, and taken as none. The fit has no separate term for one bond within that reach, at 7.28 Å, so its coupling is either missing or taken in by others. The fit misses the energies by 0.00 meV per spin, where those energies span 9.0 meV per spin.", "All of one atom's couplings add up to: Mn1 +8.17, Mn2 +9.71 meV. In such a sum each counts as positive where it favours this order. In the model, parallel spins lie 9.0 meV per spin above this order, with the structure held.", "In the model this order is stable against every small turn, so no spiral, canting or other order lies lower."]}, "run_times": {"this_property": ["r²SCAN+U single point, 20 runs (32 atoms, spin-polarised): from 6 s (24 k-points) to 31 s (36 k-points) on 16 vCPUs, summing to 5.3 min.", "r²SCAN+U single point, 2 runs (16 atoms, 48 k-points, spin-polarised): 25 to 27 s each on 4 vCPUs (Intel Xeon).", "UppASD, classical Heisenberg Monte Carlo temperature scan with the model's ground state and spin waves (4 spins and 28 couplings per cell, supercells of some thousands of spins): 15 s on 16 vCPUs (Intel Xeon).", "Together these used 92 vCPU-minutes."]}}